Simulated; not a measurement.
{"formula": "LiMg2ScS4", "space_group": "P2/m", "property": "spin–orbit splittings at the band edges", "method": {"name": "r²SCAN with spin–orbit coupling", "program": "dft", "known_error": "In our tests on 11 semiconductors with no atom heavier than tellurium, r²SCAN's split-off energies were typically 5% under the measured ones (in Carrier and Wei, arXiv:cond-mat/0403409), while its gaps are usually too narrow, and its spin splittings have had only one test against measurement (Sakano et al., arXiv:1205.3005)."}, "notes": ["The bands, and so the gap, were made self-consistent with spin–orbit coupling, with no atom moved.", "The crystal has an inversion, which with time reversal keeps every level twofold, so no band's spins are split.", "The remaining notes are on the crystal's structure and ground state.", "The gap in r²SCAN is typically 20 to 30% too narrow, by our tests."], "structure": {"cell": {"a": 6.33, "b": 3.702, "c": 6.343, "beta": 108.4}, "sites": [["Li", "1a", 0, 0, 0], ["Mg", "1e", 0.5, 0.5, 0], ["Mg", "1g", 0.5, 0, 0.5], ["Sc", "1f", 0, 0.5, 0.5], ["S", "2m", 0.2463, 0, 0.7483], ["S", "2n", 0.2556, 0.5, 0.2574]], "relaxed_in": "r²SCAN", "starting_structure": "a calculated one from the Alexandria database"}, "values": {"r²SCAN_gap_without_the_coupling_eV": 1.71, "r²SCAN_gap_with_the_coupling_eV": 1.69, "valence_top_at": "Γ", "conduction_bottom_at": "Γ", "valence_split_off_energy_eV": 0.091, "valence_spin_splitting_meV": 0, "valence_spin_splitting_coefficient_α_eV_Å": 0, "conduction_spin_splitting_meV": 0, "conduction_spin_splitting_coefficient_α_eV_Å": 0}, "ground_state": {"method": "r²SCAN", "program": "dft", "energy_above_hull_meV_per_atom": 35, "magnetic_order": "none"}, "notes_on_the_results": {"notes": ["Without the coupling, the valence edge at Γ has three levels within 134 meV. With it, the second pair of levels there lies 49 meV lower than the first, and the third 172 meV lower. That fits one threefold level which the crystal field has split, with a split-off energy of 91 meV, though the levels' orbitals weren't examined.", "Without the coupling, the conduction edge isn't a threefold level that lies clear of the other bands, so it gets no split-off energy."]}, "run_times": {"this_property": ["r²SCAN+SOC single point with band energies (8 atoms, 60 k-points, with a search for the band edges over many further k-points): 7 s on 16 vCPUs (Intel Xeon)."]}}